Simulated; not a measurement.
{"formula": "(NO2)RuF6", "space_group": "Cmmm", "property": "refractive index and optical absorption", "method": {"name": "r²SCAN+rVV10 by independent particles, moved to HSE06's gap, without excitons, local fields, phonons or spin–orbit coupling", "program": "dft", "known_error": "We have no test on magnets, and in our tests on 54 other crystals with direct gaps over 1.2 eV, it missed the refractive index measured below the gap by 3% on average."}, "notes": ["In a magnet one shift for all transitions is crude, and those within an ion's own shell, which colour many such crystals, are missing.", "The onsets share the error of HSE06's gap. In our one test on a magnet of a 4d or 5d metal HSE06's gap was about 2 eV wider than the measured one, and in 44 magnetic insulators of 3d metals it missed by 0.7 eV on average.", "The remaining notes are on the crystal's structure and ground state.", "Without a U, the gap in r²SCAN+rVV10 of a compound with moments on an open d shell can be several times too narrow.", "r²SCAN+rVV10 can choose the wrong magnetic order, or give one to a crystal that really has none."], "caution": "The crystal's structure or ground state is in some doubt; see the notes after the results.", "values": {"refractive_index_at_long_wavelengths": 1.73, "electronic_permittivity": 2.98, "refractive_index_at_589_nm": 1.76, "refractive_index_at_589_nm_by_polarisation": {"along a": 1.93, "along b": 1.66, "along c": 1.69}, "birefringence_at_long_wavelengths": 0.253, "birefringence_at_589_nm": 0.265, "abbe_number": 27, "onset_of_direct_absorption_at_1_per_μm_eV": 3.86, "onset_above_band_gap_eV": 0.0, "onset_of_direct_absorption_at_10_per_μm_eV": 3.93, "direct_absorption_at_589_nm_per_μm": 0, "efficiency_of_an_ideal_solar_cell_0.5_μm_thick_by_direct_absorption_percent": 0.1}, "structure": {"cell": {"a": 6.665, "b": 6.817, "c": 5.479}, "sites": [["Ru", "2a", 0, 0, 0], ["N", "2c", 0.5, 0, 0.5], ["O", "4h", 0.3327, 0, 0.5], ["F", "4g", 0.279, 0, 0], ["F", "8n", 0, 0.1909, 0.2449]], "relaxed_in": "r²SCAN+rVV10", "starting_structure": "a guess, made by putting other elements into another crystal's structure, and relaxing or resizing it with learned potentials"}, "ground_state": {"method": "r²SCAN+rVV10", "program": "dft", "energy_above_hull_meV_per_atom": 0, "magnetic_order": "antiferromagnetic"}, "notes_on_the_results": {"notes": ["Every transition is moved up by 1.65 eV, which makes the least direct gap 3.86 eV, as in HSE06. That is also its band gap, to within 0.02 eV.", "The transition across r²SCAN+rVV10's least direct gap is forbidden or nearly so: its Kane energy 2|p|²/m is under 0.01 eV. No transition at that point up to 3.0 eV higher has a mean Kane energy of 1 eV. But absorption is strong just above that gap, so the transition across the least direct gap doesn't describe the edge.", "The polarisations' onsets lie close together: their spread, from where one reaches 1 per μm to where all do, is 0.03 eV.", "Up to 11 eV, the mean ε₂, smoothed by 0.1 eV, has 7 peaks, of which the lowest in energy and the most prominent are 0.73 at 4.0 eV, 7.7 at 6.0 eV, 10 at 9.7 eV and 5.1 at 10.2 eV.", "The remaining notes are on the crystal's structure and ground state.", "The ground state leaves out spin–orbit coupling, which is strong on Ru, and can change or remove the moments, and with them the order and any gap."]}, "run_times": {"this_property": ["HSE06 single point with band energies (20 atoms, 32 k-points, bands at 5 k-points, spin-polarised): 57 s on 16 vCPUs (Intel Xeon).", "r²SCAN+rVV10 single point with independent-particle optics (20 atoms, 144 k-points, 36-point k-mesh for the optics, 141 bands, k·p interpolation between the k-points, spin-polarised): 72 s on 16 vCPUs (Intel Xeon).", "r²SCAN+rVV10 single point with independent-particle optics (20 atoms, 144 k-points, 1 k-point for the optics, 38 empty bands, spin-polarised): 24 s on 16 vCPUs (Intel Xeon).", "Together these used 41 vCPU-minutes."]}}